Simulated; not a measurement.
{"formula": "RbKYb2P2", "space_group": "P4mm", "property": "a calculation that gave no result", "of": {"calculation": "an absorption spectrum with spin–orbit coupling", "settings": {"gap": "HSE06", "wavelength": 589, "thickness": 500}}, "method": {"name": "an absorption spectrum with spin–orbit coupling, for the crystal as relaxed in r²SCAN+rVV10", "program": "dft"}, "notes": ["The remaining notes are on the crystal's structure and ground state.", "r²SCAN binds trivalent Yb too weakly, by about 0.6 eV for each Yb atom beyond its usual error, and divalent YbCl₂ by 0.4, in our tests against measurement. It also puts Yb's filled 4f levels too high, which narrows the gap of a compound of divalent Yb or closes it.", "The ground state's two gaps alone don't show whether spin–orbit coupling has inverted the bands.", "With spin–orbit coupling a gap in r²SCAN+rVV10 is usually too narrow, unless the bands are inverted, so it needn't be nearer the real one than the gap without."], "caution": "The crystal's structure or ground state is in some doubt; see the notes after the results.", "structure": {"cell": {"a": 4.92, "c": 7.656}, "sites": [["Rb", "1a", 0, 0, 0], ["K", "1b", 0.5, 0.5, 0.242], ["Yb", "2c", 0.5, 0, 0.6204], ["P", "1a", 0, 0, 0.4397], ["P", "1b", 0.5, 0.5, 0.8053]], "relaxed_in": "r²SCAN+rVV10", "starting_structure": "a calculated one from the Open Quantum Materials Database"}, "ground_state": {"method": "r²SCAN+rVV10", "program": "dft", "energy_above_hull_meV_per_atom": 69, "magnetic_order": "none"}, "notes_on_the_results": {"notes": ["With spin–orbit coupling r²SCAN's bands have no gap, against 0.15 eV without it, and a metal's spectrum with the coupling hasn't been set up here.", "The remaining notes are on the crystal's structure and ground state.", "In r²SCAN+rVV10, a gap as narrow as this crystal's is often half the real one, or less."]}, "run_times": {"this_calculation": ["r²SCAN single point, 2 runs (6 atoms): 11 s (75 k-points) and 17 s (192 k-points) on 4 vCPUs (Intel Xeon).", "r²SCAN single point with band energies, 2 runs (6 atoms, 128 k-points): 21 s (bands at 28 k-points) and 41 s (bands at 89 k-points) on 4 vCPUs (Intel Xeon).", "r²SCAN+SOC single point with band energies (6 atoms, 96 k-points, with a search for the band edges over many further k-points): 33 s on 16 vCPUs (Intel Xeon).", "Together these used 15 vCPU-minutes."]}}